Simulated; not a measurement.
{"film": "amorphous In–Ga–Zn oxide (In:Ga:Zn = 2:2:1)", "defect": "one added H", "method": "Plane-wave PAW DFT in VASP 6.6.1, with the potentials In_d, Ga_d_GW, Zn, O and H, at 450 eV, in a periodic amorphous cell of about 72 metal atoms, made self-consistent at the one k-point (¼, ¼, ¼). Each run begins with a rough one in PBEsol, which in a charged cell gives a BRMIX warning, as it starts from neutral atoms. Every run is a single point at a structure that r²SCAN relaxed in our DFT code, in a cell that a learned potential had quenched. A defect's structure is a minimum from a search about one site. It needn't be the lowest there, nor its charge the stable one. The cell has one defect for about 100 O, and a uniform background cancels any charge. Its O are matched to the perfect film's by the least movement, which also names any vacant site, and a distance from the defect is from the nearest of that site and its H. r²SCAN and LAK are meta-GGAs, and HSE06 is a screened hybrid. A quadrupole coupling, as NMR sees it, is C_Q = eQV_zz/h, where V_zz is the largest principal value in size of the electric field gradient at the nucleus, with the atoms at rest and no spin. η is that tensor's asymmetry, from 0 to 1, and near 1 the sign of C_Q means little. Q is 2.85783 for ²H, −25.58 for ¹⁷O, 772 for ¹¹⁵In, 107 for ⁷¹Ga and 122 for ⁶⁷Zn, in mb (Pyykkö, Mol. Phys. 116, 1328, 2018), the last good to 8%. The cores are frozen, so their polarisation is left out. The atoms described are any H, any hydroxyl's O, the nearest metal to any H on metal and, where electrons are trapped, the nearby metal or pair of metals whose spheres gain most s electrons in r²SCAN. Beside an H, those must also match the metals that hold the electrons in our DFT code. If that leaves no O or no metal, the most changed one is added, which is that within 4 Å whose 1s level the defect moves most, up or down. In, Ga and Zn count as bonded to O within 2.65, 2.35 and 2.5 Å, and to H within 2.45, 2.2 and 2.25, and H to O within 1.3.", "film's_making": "The film is modelled by 8 cubic, periodic and stoichiometric cells of 168 atoms, with no surface and no hydrogen of their own. A learned potential cooled each from a melt, at 10 K/ps from 1,900 to 700 K, at no pressure. r²SCAN relaxed the cells to zero pressure, though a cube keeps a shear stress of about 1 GPa, and aged them: it put a vacancy (neutral, and +2) or a proton at each O, or a hydride beside each metal atom, relaxed, undid that and relaxed again, and kept any form that was over 0.04 eV lower with no O–O or metal–metal bond. A wider search can still find lower ones. A sputtered or ALD film isn't made so, and its structure may differ.", "known_errors": "Against PySCF's r²SCAN with all electrons in 11 small molecules, the gradients at In, Ga and Zn were on average 10 to 12% too small with the usual potentials, and 2 to 4% with semicore ones, which free the next s and p shells. With either they were about 4% too small at O, and 3% too large at H. In four cells of amorphous InGaZnO₄, semicore potentials raised In's by 10%, Ga's by 9% and Zn's by 4%. No value here is corrected for that. In five defects' cells with the usual potentials, a cutoff of 600 eV or four k-points moved an element's in r²SCAN by under 1% on average. No larger cell was tried, and no second code has repeated a film.", "lab_check": "Against seven measured couplings of Zn, Ga and O in crystalline oxides and hydroxides, r²SCAN's median miss was 20%, which misses our bar of 15%, LAK's 20% and HSE06's 18%. r²SCAN's were 20 to 26% too small at three Ga, 43% at the one Zn, and up to 17% too large at three O. With semicore potentials, which we tried afterwards, its median miss was 18%. We found none at In or H, or in a film.", "series": "Quadrupole couplings: added H atoms in amorphous In–Ga–Zn oxide (In:Ga:Zn = 2:2:1)", "cell": {"name": "cell 4, site 80", "atoms_with_no_defect": "In28 Ga28 Zn14 O98", "side_Å": 13.07, "film's_density_g/cm³": 5.88}, "charge": "−1", "hydrogen_is": "H on metal", "atoms_within_4_Å_of_the_defect_or_described_below,_by_their_numbers_in_this_cell,_xyz_in_Å": "H 168: 0.00 0.00 0.00; In 22: 0.68 -0.24 1.72; In 15: -0.10 -0.32 -1.97; O 95: 1.67 1.56 1.20; O 127: -0.82 -2.15 -1.21; Ga 35: 1.16 2.34 -0.44; O 150: -2.14 0.68 -1.60; O 94: 1.15 1.48 -2.10; O 81: -0.62 2.78 0.03; O 87: 2.05 -1.79 1.05; O 84: 1.75 -1.55 -1.94; O 80: -1.09 0.12 2.85; Ga 51: -2.26 2.05 -0.31; In 10: 1.00 -2.87 -0.50; O 103: -0.14 -2.36 2.24; In 4: -2.84 -1.64 -1.21; O 92: -3.04 -1.82 0.92; O 125: 3.78 0.42 -0.37; O 123: -3.17 1.75 1.30; Ga 30: -2.31 1.42 2.92", "about_this_form": ["This form came from a search for H on metal, which usually isn't the lowest at this charge: in r²SCAN a hydroxyl beside a metal–metal bond is often lower."], "nuclei": [{"nucleus": "²H of atom 168", "is": "an H on metal", "neighbours_(and_how_many_O_each_metal_has)": "In at 1.86 Å (5 O), In at 2.00 Å (5 O); nearest O at 2.58 and 2.60 Å", "C_Q_MHz": {"r²SCAN": 0.063, "LAK": 0.066, "HSE06": 0.065}, "η": {"r²SCAN": 0.06, "LAK": 0.07, "HSE06": 0.06}}, {"nucleus": "¹⁷O of atom 127", "is": "the most changed O within 4 Å", "neighbours_(and_how_many_O_each_metal_has)": "In at 2.08 Å (5 O), In at 2.08 Å (6 O), In at 2.11 Å (5 O)", "from_the_defect_Å": 2.6, "in_the_perfect_film": "In at 2.14 Å (6 O), In at 2.17 Å (5 O), In at 2.22 Å (6 O), In at 2.38 Å (6 O)", "moved_from_there_Å": 1.53, "in_the_perfect_film_in_r²SCAN": {"C_Q_MHz": 1.6, "η": 0.27}, "C_Q_MHz": {"r²SCAN": 4.4, "LAK": 4.05, "HSE06": 4.67}, "η": {"r²SCAN": 0.6, "LAK": 0.61, "HSE06": 0.59}}, {"nucleus": "¹¹⁵In of atom 22", "is": "the nearest metal to an H on metal", "neighbours": "O at 2.12, 2.13, 2.18, 2.20 and 2.34 Å; H at 1.86 Å; nearest metal In at 3.04 Å", "from_the_defect_Å": 1.86, "in_the_perfect_film": "O at 2.10, 2.11, 2.16, 2.22, 2.28 and 2.31 Å; nearest metal In at 3.01 Å", "moved_from_there_Å": 0.17, "in_the_perfect_film_in_r²SCAN": {"C_Q_MHz": 148, "η": 0.81}, "C_Q_MHz": {"r²SCAN": -120, "LAK": -119, "HSE06": -125}, "η": {"r²SCAN": 0.36, "LAK": 0.36, "HSE06": 0.33}}], "other_atoms_within_4_Å": {"columns": "the atom (and its neighbours), its distance from the defect in Å, C_Q in MHz in the perfect film in r²SCAN, the same here in r²SCAN, LAK and HSE06, and η here in r²SCAN", "rows": ["In 15 (5 O and 1 H, was 6 O) 2.00 206 -197 -194 -209 0.19", "O 95 (InGa2) 2.58 6.68 5.85 5.46 6.06 0.49", "Ga 35 (4 O) 2.65 -17.1 -16.6 -16.6 -17.3 0.57", "O 150 (In3Ga) 2.75 3.20 -2.66 -2.52 -2.74 0.91", "O 94 (InGa2) 2.81 4.92 -4.66 -4.40 -4.79 0.96", "O 81 (Ga2Zn) 2.84 5.15 5.21 4.80 5.41 0.71", "O 87 (In4) 2.92 -2.26 2.47 2.32 2.61 0.88", "O 84 (In3Zn) 3.04 1.80 2.06 1.92 2.21 0.54", "O 80 (In2Ga) 3.05 5.67 5.51 5.06 5.77 0.47", "Ga 51 (4 O) 3.07 9.9 10.3 10.3 10.6 0.20", "In 10 (5 O) 3.08 228 291 286 305 0.32", "O 103 (In4) 3.26 3.15 2.55 2.40 2.70 0.67", "In 4 (6 O) 3.49 -191 215 214 225 0.66", "O 92 (In2Ga) 3.66 4.56 4.51 4.17 4.69 0.12", "O 125 (In3) 3.83 3.46 3.46 3.22 3.63 0.18", "O 123 (Ga2Zn) 3.85 5.51 5.59 5.19 5.78 0.54", "Ga 30 (4 O) 3.98 -12.7 -12.9 -12.9 -13.5 0.53"]}, "run_times": ["r²SCAN ground state, with core levels and field gradients, in VASP, 2 runs (168 to 169 atoms): 577 to 670 s each on 16 vCPUs (AMD EPYC, Intel Xeon).", "LAK ground state, with core levels and field gradients, in VASP (169 atoms): 922 s on 16 vCPUs (Intel Xeon).", "HSE06 ground state, with core levels and field gradients, in VASP (169 atoms): 3,016 s on 16 vCPUs (Intel Xeon)."]}